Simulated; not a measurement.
{"formula": "Ni3Pd3Se8", "space_group": "R-3m", "property": "magnetic ordering temperature, exchange couplings and magnons", "method": {"name": "r²SCAN linear response, with a classical Monte Carlo", "program": "The DFT code and UppASD 6.0.2"}, "notes": ["The spins are turned slightly, with all the electrons free to relax, and the energy is mapped on E = −Σ J e·e over pairs of unit vectors, so a positive J favours parallel spins.", "The model leaves out anisotropy, which can hold a collinear order against a small gain.", "The Curie–Weiss temperature is much rougher than an ordering temperature, and can have the wrong sign where couplings compete.", "A coupling's neighbours are the number of such pairs that an atom of its first site has, on average.", "An element's sites are numbered as they come in the structure.", "The remaining notes are on the crystal's structure and ground state.", "Without a U, r²SCAN can turn an insulating sulfide or selenide with moments into a metal, as r²SCAN did GaV₄S₈ in our tests, though most such metals had no gap in HSE06 either.", "r²SCAN can give a metal moments that are too large, or that the real one lacks, and can choose the wrong order."], "caution": "The crystal's structure or ground state is in some doubt; see the notes after the results.", "structure": {"cell": {"a": 7.255, "c": 17.665}, "sites": [["Ni", "3a", 0, 0, 0], ["Ni", "6c", 0, 0, 0.376], ["Pd", "9d", 0.5, 0, 0.5], ["Se", "6c", 0, 0, 0.2462], ["Se", "18h", 0.1578, 0.8422, 0.0818]], "relaxed_in": "r²SCAN", "starting_structure": "a calculated one from the Alexandria database"}, "values": {"curie_temperature_K": null, "mean_field_temperature_K": 230, "curie_weiss_temperature_K": 117, "model_keeps_the_order": false, "magnon_bandwidth_meV": null, "mean_spins_with_what_they_induce_μB": {"Ni1": 0.94, "Ni2": 0.25}, "chief_couplings": [{"pair": "Ni1–Ni2", "distance_Å": 4.26, "neighbours": 6, "spins": "opposed", "J_meV": -6.27}, {"pair": "Ni1–Ni2", "distance_Å": 6.63, "neighbours": 6, "spins": "opposed", "J_meV": 0.49}, {"pair": "Ni1–Ni2", "distance_Å": 6.64, "neighbours": 2, "spins": "opposed", "J_meV": -1.36}, {"pair": "Ni2–Ni2", "distance_Å": 4.38, "neighbours": 1, "spins": "parallel", "J_meV": 0.75}, {"pair": "Ni2–Ni2", "distance_Å": 4.45, "neighbours": 3, "spins": "parallel", "J_meV": 0.82}, {"pair": "Ni1–Ni1", "distance_Å": 7.23, "neighbours": 6, "spins": "parallel", "J_meV": 1.15}, {"pair": "Ni1–Ni1", "distance_Å": 7.26, "neighbours": 6, "spins": "parallel", "J_meV": 7.93}]}, "ground_state": {"method": "r²SCAN", "program": "dft", "energy_above_hull_meV_per_atom": 32, "magnetic_order": "ferrimagnetic", "kind_of_order_is_decided_in_this_method": false}, "notes_on_the_results": {"notes": ["In this calculation it is a metal.", "All of one atom's couplings add up to: Ni1 +82.8, Ni2 +14.9 meV. In such a sum each counts as positive where it favours this order. The model fades them out between 12 and 24 Å, and each sum is of the faded ones, though the chief couplings are given whole. In the model, parallel spins lie 21 meV per spin above this order, with the structure held.", "Cooled in UppASD, the model ends in a spiral or canted state, 0.02 meV per spin below this order. That gain is 0.1% of the cooled state's energy. In that state the Ni1–Ni2 pairs at 6.63 Å that are opposed in this order have a mean cosine of −0.65, and the Ni1–Ni1 pairs at 7.23 Å that are parallel in this order have a mean cosine of +0.70.", "In a classical Monte Carlo (UppASD) the cooled state orders at 147 K, against 230 K in mean field. Since that state isn't the collinear order that was calculated, only the mean-field figure, which is nearly the same for both, is given as a value. Moments this small change their size as they turn, which the model leaves out, so the temperatures may be wrong by a factor of two or more. In a ferrimagnet the Curie–Weiss temperature describes only the susceptibility far above the transition, and says little about the transition itself.", "The response is on a k-mesh of 343 points, with a smearing of 0.1 eV.", "A metal's distant couplings converge slowly. In our test on 142 metals of up to 16 atoms, by the force theorem, a k-mesh 1.5 times as fine, with the couplings faded out by 36 Å, changed the mean-field temperature by a median 1%. It changed those stiffnesses and magnon speeds that we would give as values by a median 3%, and one in ten by over 14%, and it reversed the order's stability against small turns in 9 of the metals.", "The remaining notes are on the crystal's structure and ground state.", "The magnetic order is undecided, since the lowest states are too close to rank with confidence."]}, "run_times": {"this_property": ["r²SCAN single point (14 atoms, 4×4×4 k-mesh, spin-polarised, light settings): 22 s on 4 vCPUs (Intel Xeon).", "r²SCAN single point with exchange couplings (14 atoms, 7×7×7 k-mesh, spin-polarised): 2.7 min on 16 vCPUs (Intel Xeon).", "UppASD, classical Heisenberg Monte Carlo temperature scan with the model's ground state (3 spins and 967 couplings per cell, supercells of some thousands of spins): 6.7 min on 2 vCPUs (AMD EPYC).", "Together these used 58 vCPU-minutes."]}}